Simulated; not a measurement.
{"formula": "Sr3SnN", "space_group": "Pm-3m", "property": "magnetic moments under pressure", "method": {"name": "r²SCAN+rVV10, from cells of slightly less and more volume with the shape and atoms relaxed, at 0 K", "program": "dft", "known_error": "In our tests of r²SCAN on three strongly magnetic metals, the net moment's fall with pressure was within 12% of the measured one in two of them, but three times too small in YFe₂, and in 29 crystals whose d ln m/d ln V was 1 or more, another meta-GGA found no magnetic order in half, and typically differed by a factor of two in the rest."}, "notes": ["The values leave out spin–orbit coupling."], "caution": "The crystal's structure or ground state is in some doubt; see the notes after the results.", "structure": {"cell": {"a": 5.212}, "sites": [["Sr", "3c", 0, 0.5, 0.5], ["Sn", "1a", 0, 0, 0], ["N", "1b", 0.5, 0.5, 0.5]], "relaxed_in": "r²SCAN+rVV10", "starting_structure": "a calculated one, made by putting other elements into a structure from the Materials Project or the Crystallography Open Database and relaxing it with the learned potential PET-OMat"}, "values": {"log_moment_slope_with_log_volume": 0.83, "hydrostatic_bulk_modulus_GPa": 47.3}, "ground_state": {"method": "r²SCAN+rVV10", "program": "dft", "energy_above_hull_meV_per_atom": 10, "magnetic_order": "ferromagnetic", "kind_of_order_is_decided_in_this_method": false}, "notes_on_the_results": {"notes": ["With 2% less and more volume (steps of 0.02 in ln V), and the shape and atoms relaxed, in the same magnetic order, the pressure changes by +0.98 and −0.91 GPa, which is a bulk modulus of 47.3 GPa.", "The integral of the spin density's size, which is 0.09 μB per atom, changes by −1.75% when squeezed and by +1.58% when stretched, so d ln m/d ln V is 0.83. The net moment changes by −0.018 and +0.016 μB per formula unit.", "The remaining notes are on the crystal's structure and ground state.", "The magnetic order is undecided, since the lowest states are too close to rank with confidence. DFT often gives a metal weak moments that the real one lacks, so this one's may not be real.", "The moments vanish in a run with spin–orbit coupling, so the magnetic order that is given may exist only without it."]}, "run_times": {"this_property": ["r²SCAN+rVV10 relaxation in a fixed cell, 3 runs (5 atoms, 686 k-points, spin-polarised, 1 step): 8 to 14 s each on 16 vCPUs (Intel Xeon), summing to 31 s."]}}